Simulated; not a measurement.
{"formula": "Rb6CaO4", "space_group": "P6_3mc", "property": "electric field gradients and quadrupole couplings", "method": {"name": "r²SCAN", "program": "dft", "known_error": "In our tests on 74 crystals, 83 quadrupole couplings of various elements lay typically 10% from the measured ones, and within 25% four times in five, though small ones can be far off."}, "notes": ["The gradients are for atoms at rest. Vzz is the tensor's principal value of largest size. A coupling is the size of eQVzz/h, for the isotope's tabulated quadrupole moment Q (Stone, IAEA, INDC(NDS)-0833, 2021). A site's number counts its element's sites in the structure's order.", "The remaining notes are on the crystal's structure and ground state.", "The gap in r²SCAN is typically 20 to 30% too narrow, by our tests."], "structure": {"cell": {"a": 9.153, "c": 6.943}, "sites": [["Rb", "6c", 0.1402, 0.8598, 0], ["Rb", "6c", 0.4631, 0.5369, 0.321], ["Ca", "2b", "1/3", "2/3", 0.7217], ["O", "2b", "1/3", "2/3", 0.0431], ["O", "6c", 0.197, 0.803, 0.6154]], "relaxed_in": "r²SCAN", "starting_structure": "a guess, made by putting other elements into another crystal's structure, and relaxing or resizing it with learned potentials"}, "values": {"sites": {"Rb1": {"Vzz_1e21_V_per_m2": 8.53, "asymmetry": 0.6, "Vzz_axis": "at 78° to its shortest bond (to O)", "isotope": "87Rb", "quadrupole_coupling_size_MHz": 27.5, "highest_NQR_line_MHz": 14.6}, "Rb2": {"Vzz_1e21_V_per_m2": -3.82, "asymmetry": 0.25, "Vzz_axis": "at 65° to its shortest bond (to O)", "isotope": "87Rb", "quadrupole_coupling_size_MHz": 12.3, "highest_NQR_line_MHz": 6.23}, "Ca": {"Vzz_1e21_V_per_m2": -0.134, "asymmetry": 0.0, "isotope": "43Ca", "quadrupole_coupling_size_MHz": 0.132, "highest_NQR_line_MHz": 0.028}, "O1": {"Vzz_1e21_V_per_m2": -2.97, "asymmetry": 0.0, "isotope": "17O", "quadrupole_coupling_size_MHz": 1.84, "highest_NQR_line_MHz": 0.551}, "O2": {"Vzz_1e21_V_per_m2": -1.08, "asymmetry": 0.1, "isotope": "17O", "quadrupole_coupling_size_MHz": 0.671, "highest_NQR_line_MHz": 0.201}}}, "ground_state": {"method": "r²SCAN", "program": "dft", "energy_above_hull_meV_per_atom": 0, "magnetic_order": "none"}, "run_times": {"this_property": ["r²SCAN single point with electric field gradients (22 atoms, 96 k-points): 22 s on 4 vCPUs (AMD EPYC)."]}}